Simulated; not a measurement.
{"formula": "Sr2Pt4Al3Sn", "space_group": "P-4m2", "property": "Mössbauer parameters", "of": {"nucleus": "119Sn"}, "method": {"name": "r²SCAN", "program": "dft", "known_error": "In our tests its isomer shifts missed 27 measured ones by 0.12 mm/s on average, and its splittings were typically a quarter off, and too large for tin(II)."}, "notes": ["The parameters are for atoms at rest. Velocities are for the γ ray of 23.87 keV. The splitting has the sign of eQVzz, for the excited level's tabulated quadrupole moment Q of −132 mb (Stone, IAEA, INDC(NDS)-0833, 2021).", "The isomer shift is against CaSnO₃ or SnO₂, from the density at the nucleus by a straight line that is fitted to the measured shifts of 27 sites. How well it ranks similar crystals hasn't been tested.", "Spin–orbit coupling is left out, which can move the gradients at and beside Pt and Sn. In our tests it moved some heavy elements' by next to nothing, and Bi's in Bi₂Se₃ by over half."], "structure": {"cell": {"a": 4.491, "c": 10.173}, "sites": [["Sr", "2g", 0, 0.5, 0.2396], ["Pt", "1a", 0, 0, 0], ["Pt", "1b", 0.5, 0.5, 0], ["Pt", "2g", 0, 0.5, 0.6384], ["Al", "1c", 0.5, 0.5, 0.5], ["Al", "2g", 0, 0.5, 0.8843], ["Sn", "1d", 0, 0, 0.5]], "relaxed_in": "r²SCAN", "starting_structure": "a calculated one from the Alexandria database"}, "values": {"sites": {"Sn": {"isomer_shift_mm_per_s": 1.63, "quadrupole_splitting_mm_per_s": 0.29, "Vzz_1e21_V_per_m2": -3.53, "asymmetry": 0, "Vzz_axis": "along c"}}}, "ground_state": {"method": "r²SCAN", "program": "dft", "energy_above_hull_meV_per_atom": 41, "magnetic_order": "none"}, "notes_on_the_results": {"notes": ["By Löwdin's projections, Sn's valence shell holds 1.29 s and 2.72 p electrons, of which the p orbital along the axis of Vzz holds 0.95 electrons, and the two across it 0.89 each on average. These counts move charge from anions to cations, so they compare only between sites with like neighbours, and to about 0.03 electron. In our tests an imbalance of under 0.2 electron followed the gradient poorly. In a few test crystals an s electron was worth about +3.6 mm/s of shift, and a p electron −0.4."]}, "run_times": {"this_property": ["r²SCAN single point with electric field gradients, 2 runs (10 atoms): 15 s (968 k-points) and 26 s (1,960 k-points) on 16 vCPUs (AMD EPYC).", "r²SCAN single point (10 atoms, 432 k-points): 43 s on 4 vCPUs (AMD EPYC).", "Together these used 14 vCPU-minutes."]}}